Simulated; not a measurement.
{"formula": "Y3SeBr4Cl3", "space_group": "P3m1", "property": "band gap", "method": {"name": "HSE06, without phonons or spin–orbit coupling, but for the values that name the coupling", "program": "dft", "known_error": "In our tests on crystals other than halides to which it gave 4 to 6 eV, HSE06 missed 14 measured band gaps by 0.4 eV on average, nearly always too narrow, and 28 edges of absorption by as much, either way."}, "notes": ["HSE06's band edges were sought on its k-mesh, at points where the ground state's bands lie at or near their edges, and where its own levels pointed to a narrower gap. So a place that symmetry doesn't fix is usually taken from those bands, and is only rough.", "Coordinates of k are in the reciprocal axes of the conventional cell."], "structure": {"cell": {"a": 8.092, "c": 6.175}, "sites": [["Y", "3d", 0.1593, 0.8407, 0], ["Se", "1a", 0, 0, 0.2587], ["Br", "1b", "1/3", "2/3", 0.7343], ["Br", "3d", 0.4981, 0.5019, 0.2404], ["Cl", "3d", 0.8441, 0.1559, 0.7622]], "relaxed_in": "r²SCAN+rVV10", "starting_structure": "a calculated one from the Open Quantum Materials Database"}, "values": {"band_gap_eV": 4.22, "gap_type": "indirect, but nearly direct", "valence_top_at": "near k = (0.13, 0.07, 0)", "conduction_bottom_at": "Γ", "least_direct_gap_eV": 4.23, "least_direct_gap_at": "Γ", "band_gap_with_spin_orbit_eV": 4.14}, "ground_state": {"method": "r²SCAN+rVV10", "program": "dft", "energy_above_hull_meV_per_atom": 45, "band_gap_eV": 3.54, "magnetic_order": "none"}, "notes_on_the_results": {"notes": ["At their nearest, the two edges' k-points lie 0.16 Å⁻¹ apart.", "The gap with spin–orbit coupling is HSE06's, less the 0.08 eV that the coupling takes from the gap in r²SCAN on this structure."]}, "run_times": {"this_property": ["HSE06 single point with band energies (11 atoms, 18 k-points, bands at 5 k-points): 12 s on 16 vCPUs (AMD EPYC).", "r²SCAN single point, 2 runs (11 atoms): 14 s (36 k-points) and 25 s (150 k-points) on 4 vCPUs (Intel Xeon).", "r²SCAN single point with band energies (11 atoms, 36 k-points, bands at 57 k-points): 5 s on 16 vCPUs (AMD EPYC).", "r²SCAN single point with band energies (11 atoms, 36 k-points, bands at 19 k-points): 26 s on 4 vCPUs (Intel Xeon).", "r²SCAN+SOC single point with band energies (11 atoms, 36 k-points, with a search for the band edges over many further k-points): 17 s on 16 vCPUs (AMD EPYC).", "Together these used 13 vCPU-minutes.", "Of these, the runs added for a study of the band edges with spin–orbit coupling (methods run: r²SCAN, r²SCAN+SOC) used 10 vCPU-minutes.", "A calculation may also rest on runs that weren't added for it."]}}